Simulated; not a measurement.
{"formula": "NaRhO2", "space_group": "R-3m", "property": "point defect", "of": {"defect": "F on O's site"}, "method": {"name": "r²SCAN supercell at one k-point, searched from several starting structures in PBEsol, corrected for its size, and set against HSE06's band edges", "program": "VASP 6.6.1, with our DFT code for the band edges and the permittivity, and pydefect 0.10.1 for the correction"}, "notes": ["Charges from +1 to −1 were calculated, in a supercell of 80 atoms whose images lie 10.3 Å apart. There, at one mean-value k-point, away from Γ, VASP relaxed twelve defect structures with PBEsol, and then, with r²SCAN, the best at each charge that the defect held. A relaxation stops, often at its first step in the second functional, once it is predicted to gain under 4 meV more in the first or 8 meV in the second, and that gain is counted. One that runs out of steps may have up to 50 meV left. The size correction (after Kumagai and Oba) uses a static permittivity of 6.0 to 11.0 by axis.", "F₂ and O₂ are taken as no richer than at 1000 K and 1 bar, and all else is at 0 K.", "Only the nearest neighbours are listed, so longer bonds may be left out. In such a compound of Rh, HSE06's gap may be too wide as well as too narrow, and the levels' depths err with it. The edges' error also passes into the formation energies of charged states, and of those with a shallow or localised carrier.", "The remaining notes are on the crystal's structure and ground state.", "In our tests on compounds of Rh, Ir, Pd, Pt or Au with oxygen or a halogen, the gap in r²SCAN was typically 30 to 50% narrower than HSE06's, which may itself be too wide."], "structure": {"cell": {"a": 3.116, "c": 15.318}, "sites": [["Na", "3a", 0, 0, 0], ["Rh", "3b", 0, 0, 0.5], ["O", "6c", 0, 0, 0.2337]], "relaxed_in": "r²SCAN", "starting_structure": "a measured one from the Crystallography Open Database"}, "values": {"host_band_gap_eV": 3.22, "stable_charges": [1, 0, -1], "transition_levels": [{"charges": "+1/0", "above_valence_band_eV": 1.8, "below_conduction_band_eV": 1.42}, {"charges": "0/-1", "above_valence_band_eV": 2.3, "below_conduction_band_eV": 0.92}], "formation_energy_with_fermi_level_at_valence_band_top_eV": {"+1": 0.52, "0": 2.32, "-1": 4.62}, "formation_energy_with_fermi_level_in_mid_gap_eV": 2.13, "growth_for_these_energies": {"favours_the_defect": "most", "chemical_potentials_from_elements_at_0_K_eV": {"F": -3.55, "O": -1.53}, "in_equilibrium_with": ["elemental Rh", "solid NaF from the Materials Project", "solid NaRh₂O₄ from the Materials Project"]}, "unpaired_electrons": {"+1": 0, "0": 1, "-1": 0}, "capture_of_a_carrier": {"charge_before": 0, "captures": "hole", "zero_phonon_line_eV": 1.8, "relaxation_energy_eV": 0.43, "mean_phonon_energy_meV": 45, "huang_rhys_factor": 9.4, "classical_barrier_to_nonradiative_capture_eV": 1.11, "emission_peak_if_radiative_eV": 1.37, "emission_width_at_300_K_eV": 0.39}}, "ground_state": {"method": "r²SCAN", "program": "our DFT code", "energy_above_hull_meV_per_atom": 0, "magnetic_order": "none"}, "notes_on_the_results": {"notes": ["Aligned by the mean electrostatic potential, HSE06's valence-band top lies 1.01 eV below r²SCAN's, and its conduction-band bottom 0.52 eV above r²SCAN's, whose gap is 1.69 eV with the supercell's settings. Unless it is said below, a deep level stays put while those edges move, so its depth changes by that edge's shift.", "At a charge of +1, it has 3 Na at 2.26 Å and 3 Rh at 2.26 Å, where O had 3 Rh at 2.07 Å and 3 Na at 2.36 Å, and lies 0.3 Å off the site. At a charge of 0, with one unpaired electron and 73% of the atoms' spin on three Rh, it has 3 Na at 2.15 Å and 3 Rh at 2.37 to 2.40 Å, where O had 3 Rh at 2.07 Å and 3 Na at 2.36 Å, and lies 0.5 Å off the site. At a charge of −1, it has 3 Na at 2.01 Å, where O had 3 Rh at 2.07 Å and 3 Na at 2.36 Å (of which 3 Rh are now 2.70 to 2.73 Å away), and lies 1.0 Å off the site.", "At a charge of 0 the defect can capture a hole from the valence-band top, which frees 1.80 eV. The atoms then move, by 1.3 amu^½ Å in mass-weighted distance, and give 0.43 eV to phonons, so the emission peaks at 1.37 eV. Of that relaxation, 0.11 eV is the correction for the cell's size, mostly for the ions' polarisation beyond it. The motion and its forces are only those within the cell. By the forces that set off that motion, the phonons' mean energy is 45 meV, and so the Huang–Rhys factor is 9.4. That makes the band 0.33 eV wide at half its height in the cold, and 0.39 eV at 300 K. The two states' parabolas cross 1.1 eV up, which is the classical barrier to capture without light. Any error in HSE06's gap passes into these energies. Stiff modes rule the phonons' mean energy, so the Huang–Rhys factor is a lower bound. In our tests in GaN, this method's emission peaks were 0.15 to 0.9 eV too low."], "on_the_method": {"known_error": "Twenty donors' levels were 0.15 eV from measured ones on average, but the seven deeper than 0.1 eV were 0.4 off and the worst 1.4; formation energies were 0.5 eV off for Schottky and Frenkel pairs, nearly all in halides, and a like calculation of neutral oxygen vacancies was 0.8 eV off."}}, "run_times": {"this_property": ["Our DFT code, r²SCAN single point (4 atoms, 256 k-points): 4 s on 4 vCPUs (Intel Xeon).", "Our DFT code, HSE06 single point with band energies (4 atoms, 256 k-points, bands at 3 k-points): 19 s on 16 vCPUs (Intel Xeon).", "Our DFT code, r²SCAN single point with band energies (4 atoms, 500 k-points, bands at 4 k-points): 5 s on 4 vCPUs (Intel Xeon).", "Our DFT code, r²SCAN DFPT Γ-point phonons, permittivity and Born charges with their ground state (4 atoms, 432 k-points, further k-points of its own for the field's response): 22 s on 4 vCPUs (AMD EPYC).", "pydefect, finite-size charge corrections, 13 runs: 2 to 3 s each on 4 vCPUs (AMD EPYC), summing to 33 s.", "Its runs, timed or not, include those on the perfect crystal, and any on an element, but not those behind its hull of competing phases."]}}